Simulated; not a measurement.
{"property": "binding energies and charge levels of a defect pair", "host": "monoclinic HfO₂", "formula": "HfO2", "space_group": "P2_1/c", "defect": "Nb on a site of Hf next to Sn on a site of Hf", "symbol": "Nb_Hf–Sn_Hf", "method": "The defects' values and the gaps are calculated by DFT, and not measured. The main ones are the hybrid HSE06's, with PBE0's and r²SCAN's beside them where those were obtained. The program is the DFT code, a plane-wave PAW code, at 420 eV, with one mean-value k-point in each supercell. In every functional the cell is held at r²SCAN's lattice, and the host's sites and the distances between them are r²SCAN's. At each charge r²SCAN relaxed many starts in the small cell (sites, bonds made or broken, spins and random moves), and the best of those in the main cell. HSE06 then relaxed the best few at the charges that might be stable, with further starts where a carrier might settle on one atom. PBE0, whose gap is wider, relaxed HSE06's lowest states again. Charged cells have Kumagai and Oba's correction (Phys. Rev. B 89, 195205), by our own code, with the static permittivity. Band edges are the perfect crystal's in the same functional, a hybrid's from a coarse mesh plus r²SCAN's change to a fine one, and they aren't shifted to the measured gap. As a check of the size, r²SCAN's lowest structures were relaxed again in the large cell. There is no spin–orbit coupling, dispersion term or vibrational energy. Each run's spin is collinear and fixed. Open shells with no net spin were tried only on dangling bonds in a covalent crystal, or where some moments had turned over by themselves. Holes on separate anions were mostly tried only with parallel spins, so their net spin is undecided.", "known_error": "Against 60 measured levels of pairs, most of them in Si and none a deep one in an oxide, this method's HSE06 missed by 0.09 eV on average and by at most 0.42, so close levels or spins may be in the wrong order, and 14 of the 60 came out metastable or at or beyond a band's edge. Against 18 measured binding energies HSE06 missed by 0.21 eV on average and by at most 0.74, nearly always binding too strongly. Other functionals' values weren't checked against measurements. Levels in wide-gap oxides and nitrides are probably less sure, since they move with the share of exact exchange. The large cell moved about 95% of r²SCAN's levels and bindings by 0.09 eV or less, though it tends to move a layered host's further. Searching 61 defects again, with three times the random moves, found a lower state in HSE06 for 5 of them, by 0.2 to 0.5 eV, and at 7 of 183 stable charges.", "definitions": "The two parts are nearest neighbours of their kinds of site, and an interstitial lies beside its partner or on an atom beside it. A binding energy is the separate parts' energy less the pair's, so it's positive where they attract. At a fixed charge the parts share it in the cheapest way that their counted states allow, which may leave a hole (h⁺) or an electron (e⁻) to the crystal. At a given Fermi level each has its own stable charge, and electrons come and go at that level. A neutral defect is the lowest of its neutral state and its charged ones with their carriers given to the crystal, at the band's edge or self-trapped. Each charge has the lowest sites, shape and spin that were found for it, so a level may join states on unlike sites. Levels are thermodynamic. Stable charges, structures and unlabelled values are HSE06's. A level at or just beyond an edge is of a localised state, and may lie inside the real gap, above all where HSE06's is too narrow. Another functional's values are for the same charges, from its own valence band, and may lie outside its own gap. They're left out where no such state was obtained in it, or its lowest isn't counted. A state isn't counted if a carrier has over 30% of its weight spread on the far half of the atoms, so shallow, hydrogen-like levels are missing, and such a donor or acceptor shows as charged across the gap. Nor is one in which the host breaks down at an extreme charge, by joining its anions with more holes than the parts bring or by further atoms leaving their sites, though most that have a milder charge's shape do count, as do most pairs with v_O at +2. Such states weren't searched in full. A state's energy is its cell's less the perfect cell's, with its electrons exchanged at the valence band's top and no reservoir for its atoms. Its nearest atoms are in Å from its middle. An atom's moment is the spin in its share of the cell, which can be a neighbour's dangling bond's. A small v is a vacancy.", "band_gap_eV": {"HSE06": 5.69, "PBE0": 6.45, "r2SCAN": 4.59}, "binding_energies": {"at_fixed_charge": [{"reaction": "Nb_Hf(+1) + Sn_Hf(0) → Nb_Hf–Sn_Hf(+1)", "binding_eV": {"HSE06": 0.11, "PBE0": 0.11, "r2SCAN": 0.09, "r2SCAN_in_the_large_cell": 0.09}}, {"reaction": "Nb_Hf(0) + Sn_Hf(0) → Nb_Hf–Sn_Hf(0)", "binding_eV": {"HSE06": 0.08, "PBE0": 0.08, "r2SCAN": 0.1, "r2SCAN_in_the_large_cell": 0.1}}, {"reaction": "Nb_Hf(0) + Sn_Hf(-2) → Nb_Hf–Sn_Hf(-2)", "binding_eV": {"HSE06": 0.18, "PBE0": 0.18, "r2SCAN": 0.21, "r2SCAN_in_the_large_cell": 0.2}}, {"reaction": "Nb_Hf(-1) + Sn_Hf(-2) → Nb_Hf–Sn_Hf(-3)", "binding_eV": {"HSE06": -0.27, "PBE0": -0.27, "r2SCAN": -0.25, "r2SCAN_in_the_large_cell": -0.26}}], "by_fermi_level_in_HSE06": [{"fermi_level": "the host's own trapped hole's", "reaction": "Nb_Hf(+1) + Sn_Hf(+1) + e⁻ → Nb_Hf–Sn_Hf(+1)", "binding_eV": {"HSE06": 0.05}}, {"fermi_level": "mid-gap", "reaction": "Nb_Hf(+1) + Sn_Hf(0) → Nb_Hf–Sn_Hf(+1)", "binding_eV": {"HSE06": 0.11}}, {"fermi_level": "the conduction band's bottom", "reaction": "Nb_Hf(-1) + Sn_Hf(-2) → Nb_Hf–Sn_Hf(-3)", "binding_eV": {"HSE06": -0.27}}], "between_neutral_defects_in_HSE06": {"binding_eV": {"HSE06": 0.08}, "with_their_carriers_in_the_crystal": []}, "further_apart_in_r2SCAN": {"charge": 1, "about": "Some pairings beyond nearest neighbours, on the nearest pair's kinds of site, each relaxed once at its spin, with no search. A negative energy means that it's bound more strongly.", "pairings": [{"sites_apart_Å": 4.54, "energy_above_the_nearest_pair_eV": {"r2SCAN": 0.09}}]}}, "stable_charges_in_HSE06": [1, 0, -2, -3], "charge_transition_levels": [{"transition": "(+1/0)", "above_valence_band_eV": {"HSE06": 3.78, "PBE0": 4.16, "r2SCAN": 3.14, "r2SCAN_in_the_large_cell": 3.14}, "below_conduction_band_in_HSE06_eV": 1.91}, {"transition": "(0/-2)", "above_valence_band_eV": {"HSE06": 4.49, "PBE0": 4.89, "r2SCAN": 3.76, "r2SCAN_in_the_large_cell": 3.77}, "below_conduction_band_in_HSE06_eV": 1.2}, {"transition": "(-2/-3)", "above_valence_band_eV": {"HSE06": 4.96, "PBE0": 5.35, "r2SCAN": 4.22, "r2SCAN_in_the_large_cell": 4.23}, "below_conduction_band_in_HSE06_eV": 0.72}], "levels_of_metastable_charges_between": [{"transition": "(0/-1)", "above_valence_band_eV": {"HSE06": 4.56, "r2SCAN": 3.8}, "below_conduction_band_in_HSE06_eV": 1.13}, {"transition": "(-1/-2)", "above_valence_band_eV": {"HSE06": 4.42, "r2SCAN": 3.73}, "below_conduction_band_in_HSE06_eV": 1.26}], "parts_alone": {"Nb_Hf": {"stable_charges_in_HSE06": [1, 0, -1], "charge_transition_levels": [{"transition": "(+1/0)", "above_valence_band_eV": {"HSE06": 3.75, "PBE0": 4.13, "r2SCAN": 3.15, "r2SCAN_in_the_large_cell": 3.15}, "below_conduction_band_in_HSE06_eV": 1.94}, {"transition": "(0/-1)", "above_valence_band_eV": {"HSE06": 4.51, "PBE0": 4.9, "r2SCAN": 3.76, "r2SCAN_in_the_large_cell": 3.76}, "below_conduction_band_in_HSE06_eV": 1.17}]}, "Sn_Hf": {"stable_charges_in_HSE06": [1, 0, -2], "charge_transition_levels": [{"transition": "(+1/0)", "above_valence_band_eV": {"HSE06": 0.16, "PBE0": 0.54}, "below_conduction_band_in_HSE06_eV": 5.53}, {"transition": "(0/-2)", "above_valence_band_eV": {"HSE06": 4.54, "PBE0": 4.94, "r2SCAN": 3.82, "r2SCAN_in_the_large_cell": 3.82}, "below_conduction_band_in_HSE06_eV": 1.15}], "levels_of_metastable_charges_between": [{"transition": "(0/-1)", "above_valence_band_eV": {"HSE06": 4.76, "PBE0": 5.17, "r2SCAN": 4.01, "r2SCAN_in_the_large_cell": 4.01}, "below_conduction_band_in_HSE06_eV": 0.92}, {"transition": "(-1/-2)", "above_valence_band_eV": {"HSE06": 4.31, "PBE0": 4.71, "r2SCAN": 3.62, "r2SCAN_in_the_large_cell": 3.63}, "below_conduction_band_in_HSE06_eV": 1.37}]}}, "states": [{"method": "HSE06", "charge": 1, "stable_for_fermi_levels_eV": [0.0, 3.78], "net_spin_μB": 0, "structure": "One Nb lies on a 7-fold site of Hf, with 7 O at 1.92 to 2.27 Å. One Sn lies on a 7-fold site of Hf, with 7 O at 2.01 to 2.54 Å. Those two atoms are 3.50 Å apart.", "energy_eV": {"HSE06": 20866.455}, "of_which_Kumagai_Oba_correction_eV": -0.076, "nearest_atoms": ["Nb 0.19 -1.09 -1.36", "Sn -0.19 1.09 1.36", "O 1.34 0.30 -2.03", "O 1.80 -2.18 -1.05", "O -1.36 -0.15 -0.52", "O 1.52 2.12 1.59", "O -0.43 -2.53 -2.67", "O 0.86 -0.46 0.50", "O -0.90 2.39 -0.10", "O 0.55 0.35 3.18", "O -1.76 -0.05 2.18", "O -1.30 2.58 2.49", "O -0.90 -0.10 -2.98", "O -0.87 -2.68 -0.13"], "next_state_found": {"method": "HSE06", "higher_by_eV": {"HSE06": 0.07}, "net_spin_μB": 0, "structure": "One Nb lies on a 7-fold site of Hf, with 7 O at 1.92 to 2.24 Å. One Sn lies on a 7-fold site of Hf, with 7 O at 2.03 to 2.39 Å. Those two atoms are 3.29 Å apart."}}, {"method": "HSE06", "charge": 0, "stable_for_fermi_levels_eV": [3.78, 4.49], "net_spin_μB": 1, "structure": "One Nb lies on a 7-fold site of Hf, with 7 O at 1.98 to 2.27 Å. One Sn lies on a 7-fold site of Hf, with 7 O at 2.03 to 2.36 Å. Those two atoms are 3.40 Å apart. Its largest moments, in μB, are 0.75 on Nb.", "energy_eV": {"HSE06": 20870.232}, "of_which_Kumagai_Oba_correction_eV": 0, "nearest_atoms": ["Nb -0.22 -1.08 1.29", "Sn 0.22 1.08 -1.29", "O 0.93 0.36 0.57", "O 1.93 2.13 -1.02", "O 1.42 -2.24 1.58", "O 1.35 -0.44 -2.06", "O 0.49 -0.47 3.15", "O -0.45 2.47 -2.71", "O -1.79 0.00 2.26", "O -1.33 -0.06 -0.35", "O -0.84 -2.58 -0.12", "O -0.88 2.60 -0.12", "O -1.32 -2.66 2.49", "O -0.97 -0.03 -3.00"], "next_state_found": {"method": "HSE06", "higher_by_eV": {"HSE06": 0.04}, "net_spin_μB": 1, "structure": "One Nb lies on a 7-fold site of Hf, with 7 O at 2.00 to 2.25 Å. One Sn lies on a 7-fold site of Hf, with 7 O at 2.03 to 2.42 Å. Those two atoms are 3.25 Å apart. Its largest moments, in μB, are 0.76 on Nb."}}, {"method": "HSE06", "charge": -1, "stable_for_fermi_levels_eV": null, "net_spin_μB": 2, "structure": "One Sn lies on a 7-fold site of Hf, with 7 O at 2.04 to 2.40 Å. One Nb lies on a 7-fold site of Hf, with 7 O at 2.10 to 2.27 Å. Those two atoms are 3.41 Å apart. Its largest moments, in μB, are 1.45 on Nb.", "energy_eV": {"HSE06": 20874.788}, "of_which_Kumagai_Oba_correction_eV": 0.253}, {"method": "HSE06", "charge": -2, "stable_for_fermi_levels_eV": [4.49, 4.96], "net_spin_μB": 1, "structure": "One Nb lies on a 7-fold site of Hf, with 7 O at 1.95 to 2.27 Å. One Sn lies on a 7-fold site of Hf, with 7 O at 2.14 to 2.59 Å. Those two atoms are 3.22 Å apart. Its largest moments, in μB, are 0.75 on Nb.", "energy_eV": {"HSE06": 20879.213}, "of_which_Kumagai_Oba_correction_eV": 0.649, "nearest_atoms": ["Nb -1.17 0.21 -1.08", "Sn 1.17 -0.21 1.08", "O -0.74 0.75 0.75", "O 0.51 -0.90 -0.96", "O 0.03 1.69 -1.79", "O 0.13 -1.93 1.83", "O -1.80 -1.28 -2.50", "O -2.27 1.22 -2.70", "O -2.89 1.34 -0.11", "O -2.26 -1.39 0.11", "O 2.13 1.40 2.72", "O 3.04 -1.48 -0.02", "O 2.59 1.47 -0.19", "O 2.57 -1.42 2.90"], "next_state_found": {"method": "HSE06", "higher_by_eV": {"HSE06": 0.04}, "net_spin_μB": 1, "structure": "One Nb lies on a 7-fold site of Hf, with 7 O at 1.87 to 2.27 Å. One Sn lies on a 7-fold site of Hf, with 7 O at 2.12 to 2.61 Å. Those two atoms are 3.87 Å apart. Its largest moments, in μB, are 0.77 on Nb."}}, {"method": "HSE06", "charge": -3, "stable_for_fermi_levels_eV": [4.96, 5.69], "net_spin_μB": 2, "structure": "One Nb lies on a 7-fold site of Hf, with 7 O at 2.05 to 2.28 Å. One Sn lies on a 7-fold site of Hf, with 7 O at 2.11 to 2.65 Å. Those two atoms are 3.23 Å apart. Its largest moments, in μB, are 1.44 on Nb.", "energy_eV": {"HSE06": 20884.175}, "of_which_Kumagai_Oba_correction_eV": 1.244, "nearest_atoms": ["Nb -1.20 0.20 -1.06", "Sn 1.20 -0.20 1.06", "O -0.62 0.85 0.80", "O 0.56 -0.95 -0.91", "O 0.10 1.75 -1.79", "O 0.16 -1.90 1.87", "O -1.77 -1.33 -2.55", "O -2.28 1.25 -2.71", "O -2.23 -1.41 0.14", "O -2.88 1.36 -0.05", "O 2.16 1.41 2.74", "O 2.64 1.49 -0.18", "O 3.13 -1.49 -0.03", "O 2.62 -1.42 2.93"], "next_state_found": {"method": "HSE06", "higher_by_eV": {"HSE06": 0.1}, "net_spin_μB": 2, "structure": "One Nb lies on a 7-fold site of Hf, with 7 O at 2.06 to 2.33 Å. One Sn lies on a 7-fold site of Hf, with 7 O at 2.07 to 2.64 Å. Those two atoms are 3.83 Å apart. Its largest moments, in μB, are 1.46 on Nb."}}, {"method": "HSE06", "charge": -4, "stable_for_fermi_levels_eV": null, "net_spin_μB": 1, "structure": "One Nb lies on a 7-fold site of Hf, with 7 O at 2.04 to 2.32 Å. One Sn lies on a 7-fold site of Hf, with 7 O at 2.11 to 2.69 Å. Those two atoms are 3.23 Å apart. Its largest moments, in μB, are 0.88 on Nb.", "energy_eV": {"HSE06": 20890.294}, "of_which_Kumagai_Oba_correction_eV": 1.973}, {"method": "HSE06", "charge": -5, "stable_for_fermi_levels_eV": null, "net_spin_μB": 0, "structure": "One Nb lies 0.38 Å from a 7-fold site of Hf, with 7 O at 2.09 to 2.33 Å. One Sn lies 0.33 Å from a 7-fold site of Hf, with 6 O at 2.11 to 2.61 Å. Those two atoms are 3.28 Å apart.", "energy_eV": {"HSE06": 20896.538}, "of_which_Kumagai_Oba_correction_eV": 2.847}], "search": {"charges_tried": [-5, -4, -3, -2, -1, 0, 1, 2, 3], "r2SCAN_relaxations_in_the_small_cell": 465, "r2SCAN_relaxations_in_the_main_cell": 52, "HSE06_relaxations": 28}, "host_crystal": {"lattice": "relaxed in r²SCAN", "primitive_cell_Å": ["5.1140 0.0000 -0.0063", "0.0000 5.1815 0.0000", "-0.8642 0.0000 5.2243"], "atoms_Å": ["Hf 0.8923 0.2168 1.5230", "Hf 3.3574 4.9648 3.6950", "Hf 3.7896 2.8075 1.0828", "Hf 0.4602 2.3740 4.1351", "O -0.1845 3.8465 2.7241", "O 4.4343 1.3350 2.4938", "O 4.0022 1.2557 5.1060", "O 0.2476 3.9258 0.1120", "O 1.6318 0.8613 3.4243", "O 2.6180 4.3202 1.7937", "O 2.1859 3.4521 4.4058", "O 2.0639 1.7294 0.8121"], "static_permittivity_in_r2SCAN_xx_yy_zz": [19.8, 18.3, 15.0], "supercells": {"small": {"atoms": 96, "nearest_image_Å": 10.6}, "main": {"atoms": 144, "nearest_image_Å": 12.4, "matrix": [[-1, 2, -1], [1, 2, 1], [2, -1, -1]], "k_point": [0.23, -0.23, -0.208]}, "large": {"atoms": 288, "nearest_image_Å": 15.9}}}, "notes_on_the_results": {"notes_with_values_in_HSE06_unless_they_name_another_method": ["In HSE06 the host traps a hole by itself, 0.10 eV from the band's edge, so a further one that a defect holds no more than 0.05 eV deeper isn't counted."]}, "run_times": ["search of many r²SCAN relaxations, four at a time, in the small cell, 12 runs (96 atoms): 1,196 to 4,371 s each on 16 vCPUs (AMD EPYC).", "r²SCAN relaxation, in the main cell, 54 runs: 74 to 415 s each on 8 vCPUs (AMD EPYC).", "HSE06 band edges, in the primitive cell (12 atoms): 17 s on 32 vCPUs (AMD EPYC).", "r²SCAN band edges, in the primitive cell, 2 runs (12 atoms): 8 to 42 s each on 32 vCPUs (AMD EPYC).", "HSE06 relaxation, in the main cell, 29 runs: 7 to 35 s each on one H100.", "r²SCAN relaxation, in the large cell: 94 s on 32 vCPUs (AMD EPYC).", "r²SCAN relaxation, in the large cell, 4 runs: 8 to 12 s each on one H100.", "PBE0 relaxation, in the main cell, 6 runs: 6 to 17 s each on one H100.", "PBE0 band edges, in the primitive cell (12 atoms): 15 s on 32 vCPUs (AMD EPYC)."]}